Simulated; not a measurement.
{"formula": "Ta2PtSe6", "space_group": "C2/m", "property": "electric field gradients and quadrupole couplings", "method": {"name": "r²SCAN+rVV10", "program": "dft", "known_error": "In our tests on 74 crystals, 83 quadrupole couplings of various elements lay typically 10% from the measured ones, and within 25% four times in five, though small ones can be far off."}, "notes": ["The gradients are for atoms at rest. Vzz is the tensor's principal value of largest size. A coupling is the size of eQVzz/h, for the isotope's tabulated quadrupole moment Q (Stone, IAEA, INDC(NDS)-0833, 2021). A site's number counts its element's sites in the structure's order.", "Spin–orbit coupling is left out, which can move the gradients at and beside Pt and Ta. In our tests it moved some heavy elements' by next to nothing, and Bi's in Bi₂Se₃ by over half."], "caution": "Some of these results are doubtful; see the notes after them.", "structure": {"cell": {"a": 12.626, "b": 3.389, "c": 10.492, "beta": 116.66}, "sites": [["Pt", "2a", 0, 0, 0], ["Ta", "4i", 0.3205, 0, 0.71], ["Se", "4i", 0.0073, 0, 0.2382], ["Se", "4i", 0.2171, 0, 0.1262], ["Se", "4i", 0.3391, 0, 0.4594]], "relaxed_in": "r²SCAN+rVV10", "starting_structure": "a calculated one, made by putting other elements into a structure from the Materials Project or the Crystallography Open Database and relaxing it with the learned potential PET-OMat"}, "values": {"sites": {"Pt": {"Vzz_1e21_V_per_m2": null}, "Ta": {"Vzz_1e21_V_per_m2": 10.3, "asymmetry": 0.9, "Vzz_axis": "at 77° to its shortest bond (to Se)", "isotope": "181Ta", "quadrupole_coupling_size_MHz": 789, "highest_NQR_line_MHz": 154}, "Se1": {"Vzz_1e21_V_per_m2": 14.3, "asymmetry": 0.86}, "Se2": {"Vzz_1e21_V_per_m2": 14.1, "asymmetry": 0.09}, "Se3": {"Vzz_1e21_V_per_m2": -4.45, "asymmetry": 0.27}}}, "ground_state": {"method": "r²SCAN+rVV10", "program": "dft", "energy_above_hull_meV_per_atom": 0, "magnetic_order": "none"}, "notes_on_the_results": {"notes": ["In 10²¹ V/m², Vzz comes out as +6.93 (asymmetry 0.31) at Pt. That isn't given as a value, since it's what is left of large parts that cancel, on which our codes have disagreed.", "By Löwdin's projections, Ta's d orbitals hold 3.77 electrons, and dxy + dx²−y² − (dxz + dyz)/2 − dz² is +0.06, with z along the axis of Vzz. These counts move charge from anions to cations, so they compare only between sites with like neighbours, and to about 0.03 electron. A positive imbalance makes Vzz more positive, but uneven p orbitals, which aren't counted, often outweigh it.", "At Se1, Se2 and Se3, a coarser mesh of k-points may change the gradient by up to a quarter, or by 0.04 × 10²¹ V/m² where it is small.", "Where the asymmetry is near 1, Vzz's sign and axis say little.", "The remaining notes are on the crystal's structure and ground state.", "The crystal's relaxation moved far from the starting structure."]}, "run_times": {"this_property": ["r²SCAN+rVV10 single point with electric field gradients, 2 runs (9 atoms): 21 s (1,080 k-points) and 43 s (2,100 k-points) on 16 vCPUs (AMD EPYC).", "r²SCAN+rVV10 single point (9 atoms, 432 k-points): 19 s on 16 vCPUs (AMD EPYC).", "Together these used 22 vCPU-minutes."]}}